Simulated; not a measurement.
{"material": "amorphous Si₀.₇Zr₀.₃O₁.₄₅N₀.₃₆ on monolayer WSe₂", "family": "amorphous insulators on monolayer channels", "design": {"channel": "WSe2", "host": "Si", "guest": "Zr", "share": 0.3, "nitrogen": 0.2}, "what": "one periodic stack of amorphous Si₀.₇Zr₀.₃O₁.₄₅N₀.₃₆ and monolayer WSe₂, with two interfaces", "formula": "W12Zr14H8N18O71Se24Si33", "method": "A stack is periodic, with one perfect trigonal prismatic sheet of 12 formula units between the two faces of a film of the insulator. The film was melted and quenched alone by the learned potential PET-MAD, with every mass set to 25 u, and four hydrogens on each face, which extra anions balance (two H₂O in an oxide). Restraints kept it within 21 Å, the anions apart, and each hydrogen on an anion near its face. That potential, with D3's dispersion, laid the sheet on the film and set the stack's height. Then r²SCAN+rVV10 relaxed its atoms for up to about eight steps at Γ, and r²SCAN at one other k-point lined up the sheet and the film's middle by the potentials at their atoms. The insulator's edges are medians over 6 cells of the glass alone, which PET-MAD quenched and r²SCAN relaxed. They are from PBE0 with 1/ε∞ of exact exchange, in one snapshot of PET-MAD's zero-point and 300 K vibrations. The sheet is cut from the 2H crystal, as r²SCAN+rVV10 relaxes that. Its edges are the free sheet's in HSE06, each moved as spin–orbit coupling moves r²SCAN's. The code is our DFT code, but for the crystal, the spin–orbit shifts and the glass's ε∞, which are VASP's.", "check_against_measurements": {"summary": "This method failed its check, against 20 barriers for holes by photoemission on MoS₂ and WS₂ of one or more layers. A change of insulator was 1.31 eV off (root mean square), where 0.5 was allowed and predicting no change gives 1.28. The values were 1.0 eV off, and the worst, one each of TiO₂ and ZnO, 2.5 eV. Three changes of channel on silica were 0.95 eV off, against 0.57. Six conduction edges by internal photoemission were from 0.4 eV too low to 1.4 eV too high. These figures are from before hydrogen was tethered to the anions in the melt. The channel's gap, which the barrier for electrons subtracts, is unchecked, as are the density, the permittivity and the bonds.", "properties": {}}, "caveats": ["The barriers rest on the dipoles of the film's faces, which the potential and the assumed amount of hydrogen set, and the standard errors leave that out. The potential feels no long-range field, and nothing keeps a film unpolarised. So a stack's barriers are for the film's middle, between faces whose own can differ by 2 eV. An insulator that is grown on a sheet may meet it quite differently, and its screening of the sheet's gap isn't included.", "A stack has a gap if r²SCAN gives it over 0.3 eV at its one k-point. The others are averaged in, and the mean is unsound if they are the majority.", "By our own rule, a cell is partly crystallised if its cations' strongest Bragg peak is over half a perfect crystal's. Glassy ones have 0.15 to 0.4 of it, and some lie between.", "The hybrid's gaps of these glasses can miss those of real films by about 2 eV either way. Silica's is 9.9 eV against a measured 8.9 (Afanas'ev and Stesmans, 2000).", "The quick quench leaves defects in some films, such as molecules of water, or silicon with under four anions."], "against_photoemission": "This very pair wasn't compared. In the check's SiO₂ on multilayer WSe₂, the insulator's conduction edge over the channel's valence edge is 0.41 eV below one group's measured value. Nitrogen moves the valence edge, and this design may miss by another amount.", "this_stack": {"electron_barrier_ev": 1.805, "hole_barrier_ev": 2.921, "r2scan_gap_at_one_k_point_ev": 2.312}, "mean_of_all_stacks": {"electron_barrier_ev": 1.341, "hole_barrier_ev": 3.385, "percent_with_a_gap": 93.75}, "partly_crystallised": false, "strongest_bragg_peak_of_the_cations": 0.22, "closest_pair_across_without_hydrogen": {"atoms": "Se–O", "angstrom": 3.14}, "hydrogens_on_no_anion": 0, "oxygens_with_two_or_more_hydrogens": 0, "silicons_with_under_four_anions": 0, "quench_ps": 14.4, "structure_from_learned_potential": {"lattice_angstrom": [[11.424, 0.0, 0.0], [-5.712, 9.894, 0.0], [0.0, 0.0, 26.484]], "sites_fractional": [["W", 0.1591, 0.662, 0.067], ["Se", 0.826, 0.3288, 0.0038], ["Se", 0.8261, 0.3282, 0.1296], ["W", 0.3258, 0.9949, 0.0669], ["Se", 0.993, 0.6621, 0.0042], ["Se", 0.9932, 0.6619, 0.1303], ["W", 0.1597, 0.1611, 0.0663], ["Se", 0.8273, 0.8284, 0.0044], ["Se", 0.8257, 0.8286, 0.1298], ["W", 0.3261, 0.4955, 0.0665], ["Se", 0.9926, 0.1617, 0.0038], ["Se", 0.9913, 0.1612, 0.1279], ["W", 0.4925, 0.8288, 0.0667], ["Se", 0.1596, 0.4956, 0.0038], ["Se", 0.1595, 0.4949, 0.1294], ["W", 0.4925, 0.3278, 0.0665], ["Se", 0.1593, 0.9939, 0.0042], ["Se", 0.1597, 0.9961, 0.1299], ["W", 0.6597, 0.6625, 0.067], ["Se", 0.3258, 0.3282, 0.0037], ["Se", 0.3264, 0.3285, 0.1286], ["W", 0.8247, 0.994, 0.0665], ["Se", 0.4928, 0.662, 0.0042], ["Se", 0.4924, 0.662, 0.1294], ["W", 0.6593, 0.1619, 0.0666], ["Se", 0.3258, 0.8284, 0.004], ["Se", 0.3261, 0.8286, 0.1298], ["W", 0.8272, 0.4954, 0.0671], ["Se", 0.4923, 0.1612, 0.0038], ["Se", 0.4927, 0.162, 0.1293], ["W", 0.9933, 0.8283, 0.0674], ["Se", 0.6598, 0.4945, 0.0048], ["Se", 0.6589, 0.495, 0.1295], ["W", 0.9924, 0.3294, 0.0664], ["Se", 0.6592, 0.9951, 0.0038], ["Se", 0.6588, 0.9951, 0.1294], ["N", 0.6715, 0.7463, 0.5148], ["N", 0.1023, 0.6615, 0.7541], ["O", 0.8809, 0.5397, 0.822], ["O", 0.1095, 0.809, 0.8212], ["N", 0.8586, 0.6831, 0.7598], ["O", 0.1782, 0.4112, 0.4607], ["O", 0.3856, 0.525, 0.2447], ["Si", 0.5528, 0.3563, 0.5246], ["Si", 0.542, 0.6168, 0.4852], ["O", 0.9332, 0.5149, 0.4527], ["Si", 0.1776, 0.9645, 0.3435], ["O", 0.4531, 0.5683, 0.8392], ["Zr", 0.1779, 0.0777, 0.7368], ["Zr", 0.8598, 0.2254, 0.5807], ["Si", 0.3545, 0.7094, 0.5312], ["O", 0.5101, 0.1049, 0.7927], ["N", 0.2006, 0.6855, 0.5168], ["O", 0.0021, 0.1902, 0.4224], ["O", 0.8228, 0.8698, 0.4045], ["O", 0.6689, 0.6631, 0.907], ["Si", 0.0049, 0.4552, 0.3207], ["O", 0.6868, 0.7975, 0.8267], ["Si", 0.3621, 0.7201, 0.6343], ["O", 0.9761, 0.9458, 0.7151], ["O", 0.009, 0.3913, 0.7709], ["O", 0.2441, 0.1846, 0.4665], ["Si", 0.3141, 0.1072, 0.4913], ["O", 0.7864, 0.2396, 0.4094], ["Si", 0.7547, 0.5202, 0.7855], ["O", 0.5212, 0.5877, 0.4232], ["N", 0.5948, 0.6547, 0.6179], ["Zr", 0.0945, 0.6019, 0.5837], ["Si", 0.1484, 0.2423, 0.6246], ["Si", 0.2422, 0.0419, 0.6084], ["O", 0.4705, 0.8708, 0.5394], ["O", 0.8862, 0.4542, 0.7037], ["O", 0.8407, 0.3731, 0.3248], ["N", 0.6693, 0.358, 0.7604], ["Si", 0.0973, 0.3173, 0.7749], ["Zr", 0.958, 0.0484, 0.3751], ["O", 0.9581, 0.4119, 0.5997], ["O", 0.4905, 0.0941, 0.25], ["O", 0.1985, 0.1369, 0.6449], ["O", 0.2232, 0.7227, 0.6387], ["O", 0.7049, 0.9355, 0.5862], ["O", 0.8526, 0.6587, 0.3354], ["O", 0.4907, 0.8724, 0.6371], ["Zr", 0.8531, 0.0557, 0.7088], ["Si", 0.0341, 0.5056, 0.7285], ["O", 0.9612, 0.6614, 0.5791], ["O", 0.8856, 0.719, 0.6636], ["Si", 0.0554, 0.1159, 0.8518], ["O", 0.2676, 0.3844, 0.6543], ["Zr", 0.9643, 0.3497, 0.4441], ["O", 0.5927, 0.1704, 0.341], ["O", 0.3991, 0.6449, 0.6844], ["O", 0.3845, 0.2288, 0.7417], ["O", 0.6143, 0.9742, 0.8435], ["N", 0.7232, 0.8168, 0.7029], ["O", 0.2501, 0.0697, 0.5491], ["O", 0.0803, 0.4576, 0.3747], ["Zr", 0.0974, 0.2087, 0.4964], ["N", 0.0743, 0.8786, 0.2932], ["N", 0.2604, 0.4264, 0.7567], ["Zr", 0.3092, 0.5473, 0.4167], ["O", 0.8633, 0.8311, 0.5821], ["Si", 0.0118, 0.7239, 0.3229], ["Zr", 0.263, 0.7275, 0.3384], ["Zr", 0.159, 0.7805, 0.4559], ["O", 0.4745, 0.215, 0.4938], ["Zr", 0.6775, 0.5761, 0.3732], ["N", 0.3428, 0.6176, 0.5843], ["O", 0.6478, 0.5489, 0.8162], ["Si", 0.2195, 0.8207, 0.7763], ["Si", 0.1052, 0.2743, 0.2848], ["N", 0.69, 0.4104, 0.3972], ["O", 0.1187, 0.067, 0.8064], ["Zr", 0.8614, 0.8342, 0.4759], ["Si", 0.3812, 0.492, 0.3045], ["O", 0.6292, 0.2761, 0.6669], ["O", 0.3888, 0.0754, 0.6294], ["O", 0.0109, 0.7968, 0.4808], ["Si", 0.6128, 0.6495, 0.8503], ["O", 0.766, 0.6241, 0.4458], ["O", 0.1575, 0.2551, 0.2296], ["N", 0.4927, 0.4693, 0.5166], ["O", 0.4136, 0.9026, 0.3166], ["Si", 0.4788, 0.9797, 0.8297], ["O", 0.4612, 0.3046, 0.8268], ["Si", 0.8563, 0.7859, 0.7125], ["Si", 0.7225, 0.2952, 0.3679], ["O", 0.9861, 0.134, 0.3068], ["Si", 0.9875, 0.6792, 0.7925], ["Si", 0.505, 0.2404, 0.7812], ["O", 0.3626, 0.8464, 0.7989], ["Si", 0.5709, 0.9587, 0.5859], ["O", 0.1343, 0.4949, 0.687], ["Si", 0.5446, 0.2017, 0.6158], ["O", 0.413, 0.6499, 0.4862], ["O", 0.1121, 0.8968, 0.6192], ["N", 0.0683, 0.6191, 0.3019], ["N", 0.887, 0.023, 0.8694], ["O", 0.4156, 0.0018, 0.8814], ["O", 0.0512, 0.3807, 0.279], ["Si", 0.7023, 0.7872, 0.5772], ["O", 0.2062, 0.293, 0.5682], ["Si", 0.7424, 0.3105, 0.7095], ["O", 0.234, 0.9404, 0.7395], ["O", 0.2835, 0.7056, 0.4131], ["Si", 0.5859, 0.6756, 0.6815], ["O", 0.7792, 0.1877, 0.706], ["O", 0.3328, 0.0739, 0.3299], ["N", 0.5196, 0.3262, 0.5877], ["Zr", 0.432, 0.4624, 0.5891], ["Si", 0.7465, 0.9584, 0.8312], ["Si", 0.2686, 0.4864, 0.6986], ["O", 0.2942, 0.9723, 0.4643], ["O", 0.5337, 0.5437, 0.718], ["O", 0.351, 0.5982, 0.3373], ["O", 0.1223, 0.0406, 0.3785], ["Si", 0.9561, 0.7786, 0.6099], ["O", 0.7087, 0.4202, 0.5058], ["O", 0.8063, 0.0327, 0.7785], ["Si", 0.7801, 0.4886, 0.4523], ["N", 0.6327, 0.1284, 0.5882], ["O", 0.0517, 0.1948, 0.7326], ["O", 0.5212, 0.508, 0.3245], ["O", 0.965, 0.0181, 0.5031], ["O", 0.9862, 0.1775, 0.6313], ["Zr", 0.4371, 0.4403, 0.7838], ["N", 0.1408, 0.8099, 0.3706], ["O", 0.2477, 0.3442, 0.3172], ["N", 0.9374, 0.258, 0.5137], ["Si", 0.4612, 0.0619, 0.3101], ["O", 0.0863, 0.2643, 0.832], ["O", 0.1415, 0.129, 0.9026], ["H", 0.3198, 0.4499, 0.2247], ["H", 0.0897, 0.2144, 0.2034], ["H", 0.5545, 0.186, 0.2413], ["H", 0.0469, 0.9085, 0.2619], ["H", 0.8751, 0.9719, 0.9021], ["H", 0.3893, 0.9362, 0.9081], ["H", 0.2286, 0.1384, 0.8957], ["H", 0.6455, 0.5827, 0.9264]]}, "structure_after_r2scan": {"lattice_angstrom": [[11.424, 0.0, 0.0], [-5.712, 9.894, 0.0], [0.0, 0.0, 26.484]], "sites_fractional": [["W", 0.1704, 0.6706, 0.0672], ["Se", 0.8375, 0.338, 0.0036], ["Se", 0.8372, 0.3376, 0.1302], ["W", 0.3374, 0.0043, 0.0674], ["Se", 0.0043, 0.6714, 0.0041], ["Se", 0.004, 0.6707, 0.1304], ["W", 0.1711, 0.1708, 0.0667], ["Se", 0.8385, 0.8382, 0.004], ["Se", 0.8368, 0.8375, 0.1301], ["W", 0.3371, 0.5044, 0.0669], ["Se", 0.0036, 0.1711, 0.0039], ["Se", 0.0024, 0.1702, 0.1287], ["W", 0.5039, 0.8379, 0.067], ["Se", 0.1706, 0.5046, 0.0037], ["Se", 0.1707, 0.5041, 0.1303], ["W", 0.5034, 0.3371, 0.0666], ["Se", 0.1712, 0.0035, 0.0043], ["Se", 0.171, 0.0049, 0.1305], ["W", 0.6705, 0.6716, 0.0668], ["Se", 0.3369, 0.3376, 0.0034], ["Se", 0.3381, 0.3378, 0.1295], ["W", 0.8359, 0.0033, 0.0667], ["Se", 0.5032, 0.6712, 0.0039], ["Se", 0.5041, 0.6714, 0.1299], ["W", 0.671, 0.1713, 0.0667], ["Se", 0.3369, 0.8377, 0.0042], ["Se", 0.3374, 0.8374, 0.1304], ["W", 0.838, 0.5043, 0.0671], ["Se", 0.5034, 0.1703, 0.0037], ["Se", 0.5048, 0.1719, 0.1298], ["W", 0.0044, 0.8378, 0.0674], ["Se", 0.6708, 0.5036, 0.0045], ["Se", 0.6703, 0.5043, 0.1298], ["W", 0.0038, 0.3387, 0.0668], ["Se", 0.6701, 0.0041, 0.0034], ["Se", 0.6702, 0.0044, 0.13], ["N", 0.6643, 0.7444, 0.5146], ["N", 0.0977, 0.6546, 0.7529], ["O", 0.8773, 0.5334, 0.8205], ["O", 0.1053, 0.8023, 0.8197], ["N", 0.8531, 0.6764, 0.7588], ["O", 0.176, 0.4042, 0.4591], ["O", 0.39, 0.534, 0.2445], ["Si", 0.5496, 0.3501, 0.5229], ["Si", 0.5366, 0.6124, 0.4849], ["O", 0.9352, 0.5233, 0.4519], ["Si", 0.1783, 0.9703, 0.3487], ["O", 0.4514, 0.5644, 0.8392], ["Zr", 0.1732, 0.0703, 0.7358], ["Zr", 0.8547, 0.2197, 0.581], ["Si", 0.3467, 0.7002, 0.5314], ["O", 0.5054, 0.0982, 0.7914], ["N", 0.1921, 0.6748, 0.5171], ["O", 0.9872, 0.1833, 0.4236], ["O", 0.8134, 0.8559, 0.4029], ["O", 0.6725, 0.6692, 0.905], ["Si", 0.0129, 0.4624, 0.3213], ["O", 0.6818, 0.7916, 0.8221], ["Si", 0.3543, 0.7133, 0.6346], ["O", 0.9706, 0.9394, 0.7143], ["O", 0.0041, 0.3838, 0.7698], ["O", 0.2359, 0.1755, 0.4666], ["Si", 0.3082, 0.0996, 0.491], ["O", 0.7854, 0.2519, 0.4102], ["Si", 0.7501, 0.5136, 0.7845], ["O", 0.5178, 0.5876, 0.4231], ["N", 0.5889, 0.6475, 0.6175], ["Zr", 0.0886, 0.5872, 0.5847], ["Si", 0.1447, 0.2356, 0.6241], ["Si", 0.2377, 0.0346, 0.6082], ["O", 0.4648, 0.8607, 0.54], ["O", 0.8813, 0.4499, 0.7038], ["O", 0.8488, 0.3819, 0.3247], ["N", 0.6639, 0.3514, 0.7593], ["Si", 0.092, 0.3093, 0.7739], ["Zr", 0.9464, 0.0441, 0.3754], ["O", 0.9415, 0.4011, 0.6043], ["O", 0.4641, 0.104, 0.2528], ["O", 0.1932, 0.1294, 0.6445], ["O", 0.2151, 0.7153, 0.6391], ["O", 0.7, 0.9281, 0.5878], ["O", 0.8597, 0.6684, 0.3342], ["O", 0.4842, 0.8647, 0.6375], ["Zr", 0.8483, 0.0487, 0.7076], ["Si", 0.0294, 0.4984, 0.7276], ["O", 0.9596, 0.6522, 0.5794], ["O", 0.8795, 0.7129, 0.6624], ["Si", 0.0494, 0.1071, 0.851], ["O", 0.2634, 0.3767, 0.6542], ["Zr", 0.964, 0.3543, 0.4442], ["O", 0.5987, 0.1855, 0.3387], ["O", 0.3935, 0.6379, 0.6842], ["O", 0.3792, 0.2203, 0.7399], ["O", 0.609, 0.9666, 0.8426], ["N", 0.718, 0.8114, 0.7018], ["O", 0.2475, 0.065, 0.5492], ["O", 0.0837, 0.4584, 0.3758], ["Zr", 0.0936, 0.2074, 0.4955], ["N", 0.0887, 0.889, 0.2949], ["N", 0.2556, 0.4204, 0.7565], ["Zr", 0.305, 0.5449, 0.4154], ["O", 0.8578, 0.8207, 0.58], ["Si", 0.0193, 0.7316, 0.3233], ["Zr", 0.2706, 0.7409, 0.34], ["Zr", 0.1473, 0.7704, 0.4576], ["O", 0.4688, 0.209, 0.4922], ["Zr", 0.688, 0.5989, 0.3737], ["N", 0.3319, 0.6084, 0.585], ["O", 0.6448, 0.5421, 0.8165], ["Si", 0.2155, 0.8135, 0.7747], ["Si", 0.1162, 0.2831, 0.2873], ["N", 0.6948, 0.425, 0.395], ["O", 0.1143, 0.0596, 0.8055], ["Zr", 0.8569, 0.8329, 0.4772], ["Si", 0.3903, 0.5066, 0.3045], ["O", 0.6245, 0.2703, 0.6659], ["O", 0.3841, 0.0689, 0.6297], ["O", 0.0076, 0.7988, 0.4848], ["Si", 0.6122, 0.6472, 0.8488], ["O", 0.7628, 0.6258, 0.4486], ["O", 0.1693, 0.2598, 0.2329], ["N", 0.4911, 0.4652, 0.5166], ["O", 0.419, 0.9187, 0.3196], ["Si", 0.474, 0.9728, 0.8284], ["O", 0.4551, 0.2973, 0.8253], ["Si", 0.8505, 0.7795, 0.7115], ["Si", 0.7269, 0.309, 0.3668], ["O", 0.9963, 0.1432, 0.3096], ["Si", 0.9831, 0.673, 0.791], ["Si", 0.4991, 0.2329, 0.7795], ["O", 0.3588, 0.8393, 0.7974], ["Si", 0.5651, 0.9504, 0.5863], ["O", 0.1289, 0.4861, 0.6858], ["Si", 0.5397, 0.1948, 0.6151], ["O", 0.4037, 0.6394, 0.4867], ["O", 0.1068, 0.8898, 0.6184], ["N", 0.0773, 0.6268, 0.3038], ["N", 0.8809, 0.0128, 0.8679], ["O", 0.4088, 0.9947, 0.8794], ["O", 0.061, 0.3882, 0.2802], ["Si", 0.6965, 0.78, 0.577], ["O", 0.2024, 0.2865, 0.5678], ["Si", 0.7383, 0.3052, 0.7083], ["O", 0.2299, 0.9334, 0.738], ["O", 0.2813, 0.7047, 0.4142], ["Si", 0.58, 0.6693, 0.6812], ["O", 0.7765, 0.1833, 0.7036], ["O", 0.3347, 0.0851, 0.3403], ["N", 0.5166, 0.3194, 0.5861], ["Zr", 0.4302, 0.4543, 0.5886], ["Si", 0.7417, 0.9523, 0.8294], ["Si", 0.264, 0.4793, 0.6982], ["O", 0.2867, 0.9627, 0.4653], ["O", 0.5291, 0.5381, 0.7181], ["O", 0.3567, 0.611, 0.3369], ["O", 0.1093, 0.0364, 0.3824], ["Si", 0.9519, 0.7698, 0.6088], ["O", 0.7054, 0.4134, 0.5037], ["O", 0.8023, 0.0312, 0.7773], ["Si", 0.7786, 0.4911, 0.4513], ["N", 0.6262, 0.12, 0.5877], ["O", 0.0481, 0.188, 0.7314], ["O", 0.5341, 0.5303, 0.3237], ["O", 0.9539, 0.0183, 0.5037], ["O", 0.9826, 0.1718, 0.6305], ["Zr", 0.4327, 0.4357, 0.7842], ["N", 0.1394, 0.8134, 0.3735], ["O", 0.2594, 0.3581, 0.32], ["N", 0.9419, 0.2682, 0.515], ["Si", 0.4581, 0.0761, 0.3133], ["O", 0.0789, 0.2549, 0.8308], ["O", 0.1345, 0.1208, 0.902], ["H", 0.3272, 0.4562, 0.2249], ["H", 0.1011, 0.2157, 0.2072], ["H", 0.5259, 0.1935, 0.241], ["H", 0.065, 0.923, 0.2636], ["H", 0.8681, 0.9584, 0.8999], ["H", 0.3839, 0.931, 0.9067], ["H", 0.2197, 0.1247, 0.8961], ["H", 0.6546, 0.5919, 0.9254]]}, "definitions": "The barrier for holes is the channel's valence edge less the insulator's, and that for electrons is the insulator's conduction edge less the channel's. By our own rule, the glass's valence edge passes over one filled level for every 20 anions, which in oxides usually puts it 0.2 to 0.7 eV under the highest, and with nitrogen can put it further. Its conduction edge passes over up to as many empty levels that are spread over fewer than ten atoms.", "run_times": ["r²SCAN and HSE06 on the channel in our DFT code, 2 runs (3 to 12 atoms): 24 to 45 s each on 16 vCPUs (AMD EPYC, Intel Xeon).", "melt, quench and vibrations of the glass with PET-MAD, 6 runs (113 atoms): 938 to 1,040 s each on 4 vCPUs (Intel Xeon).", "r²SCAN relaxation of the glass in our DFT code, 6 runs (113 atoms): 189 to 367 s each on 16 vCPUs (AMD EPYC).", "levels of the glass in our DFT code, once with HSE06 and twice with dielectric-dependent PBE0, 6 runs (113 atoms): 261 to 456 s each on 16 vCPUs (AMD EPYC, Intel Xeon).", "melt and quench of the film with PET-MAD, 16 runs (144 atoms): 1,112 to 2,999 s each on 4 vCPUs (AMD EPYC, Intel Xeon).", "relaxation of the sheet on the film with PET-MAD and D3, 16 runs (180 atoms): 383 to 967 s each on 4 vCPUs (AMD EPYC, Intel Xeon).", "r²SCAN+rVV10 relaxation of the stack in our DFT code, 16 runs (180 atoms): 77 to 222 s each on 16 vCPUs (AMD EPYC, Intel Xeon)."]}